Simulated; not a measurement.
{"formula": "LaBiO2S", "space_group": "P2_1/m", "property": "dielectric response", "method": {"name": "r²SCAN perturbation theory, at 0 K", "program": "dft", "known_error": "In our tests of r²SCAN on salts of Pb or Bi, without spin–orbit coupling, the static permittivity was typically 17% from the measured one and up to 68% (12 crystals), and no electronic permittivity under 10 was compared with a measurement."}, "notes": ["The indices and the reflectance, at normal incidence, hold well below the gap and above the vibrations, and the polarisability is by Clausius and Mossotti's relation. A single permittivity is a mean over directions, and the single index and the reflectance follow from the mean electronic permittivity. The principal indices are listed lowest first, and the birefringence is their spread.", "Tensors have x along a and y in the plane of a and b, and a Born tensor is that of the atom at its site's listed position, with a row for each direction of the field. An element's sites are numbered in the structure's order.", "The listed frequencies are harmonic, at Γ and transverse, with each degenerate set given once. Stability away from Γ wasn't calculated.", "The remaining notes are on the crystal's structure and ground state.", "Without spin–orbit coupling, the gap in r²SCAN of a compound of Pb, Bi or Po can be far wider than the real one, as it is in PbTe and Bi₂Te₃.", "With spin–orbit coupling a gap in r²SCAN is usually too narrow, so it needn't be nearer the real one than the gap without."], "caution": "Some of these results are doubtful; see the notes after them.", "values": {"static_permittivity": 28.1, "electronic_permittivity": 5.91, "ionic_permittivity": 22.2, "refractive_index": 2.43, "principal_refractive_indices": [2.381, 2.411, 2.497], "birefringence": 0.116, "reflectance_below_the_gap": 0.174, "electronic_polarisability_Å3_per_formula_unit": 15.1, "static_permittivity_tensor": [[20.2, 0, -2.6], [0, 32.9, 0], [-2.6, 0, 31.3]], "electronic_permittivity_tensor": [[5.85, 0, -0.12], [0, 5.67, 0], [-0.12, 0, 6.2]], "born_charges_e": [{"site": "La", "mean": 4.22, "tensor": [[4.26, 0, -0.09], [0, 4.21, 0], [0.15, 0, 4.19]]}, {"site": "Bi", "mean": 4.63, "tensor": [[4.23, 0, -0.18], [0, 4.71, 0], [-0.43, 0, 4.96]]}, {"site": "O1", "mean": -2.87, "tensor": [[-2.82, 0, 0.57], [0, -3.48, 0], [0.84, 0, -2.32]]}, {"site": "O2", "mean": -3.16, "tensor": [[-2.71, 0, -0.51], [0, -3.07, 0], [-0.69, 0, -3.72]]}, {"site": "S", "mean": -2.81, "tensor": [[-2.97, 0, 0.21], [0, -2.37, 0], [0.13, 0, -3.11]]}], "infrared_active_frequencies_cm-1": [64, 69, 125, 131, 171, 189, 249, 270, 368, 395, 403, 461], "permittivity_that_each_adds": [3.48, 1.97, 2.02, 3.89, 1.88, 3.01, 3.42, 1.19, 0.5, 0.16, 0.23, 0.48], "other_optical_frequencies_cm-1": [60, 86, 93, 112, 124, 150, 163, 188, 205, 296, 326, 382, 441, 459, 459], "highest_polar_longitudinal_frequency_cm-1": 540}, "structure": {"cell": {"a": 6.617, "b": 4.132, "c": 7.788, "beta": 106.93}, "sites": [["La", "2e", 0.2023, 0.25, 0.4309], ["Bi", "2e", 0.1867, 0.25, 0.919], ["O", "2e", 0.9801, 0.25, 0.1033], ["O", "2e", 0.9846, 0.25, 0.6383], ["S", "2e", 0.5616, 0.25, 0.2874]], "relaxed_in": "r²SCAN", "starting_structure": "a calculated one from the Alexandria database"}, "ground_state": {"method": "r²SCAN", "program": "dft", "energy_above_hull_meV_per_atom": 43, "magnetic_order": "none"}, "notes_on_the_results": {"notes": ["The k-mesh may be coarse for the vibrations. It wasn't refined further, since a small error in their forces would change the static permittivity by under 4%.", "Of the 22.2 that the ions add to the mean permittivity, 3.89 comes from the vibration at 131 cm⁻¹ (kinetic energy 71% S and 21% Bi), 3.48 from that at 64 cm⁻¹ (47% Bi, 36% La and 15% S) and 3.42 from that at 249 cm⁻¹ (93% O). The polar vibrations' mean frequency, weighted by what each adds and taken over inverse squares, is 110 cm⁻¹.", "The lowest optical vibration's kinetic energy is 93% Bi, and the highest one's 91% O.", "The structure's symmetry forbids piezoelectricity."]}, "run_times": {"this_property": ["r²SCAN DFPT Γ-point phonons, permittivity and Born charges with their ground state (10 atoms, 50 k-points, further k-points of its own for the field's response): 33 s on 16 vCPUs (Intel Xeon)."]}}